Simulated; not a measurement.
{"formula": "CrTi3Te8", "space_group": "R-3m", "property": "altermagnetism and spin splitting", "method": {"name": "r²SCAN+rVV10", "program": "dft", "known_error": "Its classing of a given order agreed with a second analysis for all 137 antiferromagnets in our tests, so it is as sure as the calculated order and structure."}, "notes": ["These values belong to the calculated collinear order, which may well not be the real one, and another order would have others.", "The values leave out spin–orbit coupling.", "The remaining notes are on the crystal's structure and ground state.", "r²SCAN+rVV10 can give a metal moments that are too large, or that the real one lacks, and can choose the wrong order."], "values": {"is_altermagnet": false, "largest_spin_moment_within_a_sphere_μB": 2.99}, "structure": {"cell": {"a": 7.513, "c": 20.558}, "sites": [["Cr", "3a", 0, 0, 0], ["Ti", "9e", 0.5, 0, 0], ["Te", "6c", 0, 0, 0.25], ["Te", "18h", 0.1649, 0.8351, 0.0824]], "relaxed_in": "r²SCAN+rVV10", "starting_structure": "a calculated one from the Alexandria database"}, "ground_state": {"method": "r²SCAN+rVV10", "program": "dft", "energy_above_hull_meV_per_atom": 13, "magnetic_order": "antiferromagnetic"}, "notes_on_the_results": {"notes": ["In the calculated order, spins are opposed in 2/3 of the Cr–Cr pairs at 7.51 Å and in 2/3 at 8.11 Å. The real crystal's pattern can be another.", "It isn't an altermagnet, since a translation takes one spin's atoms to the other's, which makes the two spins' bands the same at every k-point. None of the orders that were searched is one."]}}